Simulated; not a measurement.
{"formula": "MgInAlS4", "space_group": "I-4", "property": "refractive index and optical absorption", "method": {"name": "r²SCAN by independent particles, moved to HSE06's gap, without excitons, local fields, phonons or spin–orbit coupling", "program": "dft", "known_error": "In our tests on 54 crystals with direct gaps over 1.2 eV, it missed the refractive index measured below the gap by 3% on average, while Abbe numbers were about a quarter too high, and absorption near the edge was often only half the measured."}, "notes": ["The onsets share the error of HSE06's gap. In our tests on 150 semiconductors to which it gave 1 to 4 eV, HSE06 missed the measured gap by 0.3 eV on average, and was up to about 1 eV too narrow in ionic ones.", "The remaining notes are on the crystal's structure and ground state.", "The gap in r²SCAN is typically 20 to 30% too narrow, by our tests."], "values": {"refractive_index_at_long_wavelengths": 2.13, "electronic_permittivity": 4.56, "refractive_index_at_589_nm": 2.22, "refractive_index_at_589_nm_by_polarisation": {"across c": 2.21, "along c": 2.22}, "birefringence_at_long_wavelengths": 0.001, "birefringence_at_589_nm": 0.007, "abbe_number": 19, "onset_of_direct_absorption_at_1_per_μm_eV": 3.73, "onset_above_band_gap_eV": 0.17, "onset_of_direct_absorption_at_10_per_μm_eV": 4.32, "direct_absorption_at_589_nm_per_μm": 0, "efficiency_of_an_ideal_solar_cell_0.5_μm_thick_by_direct_absorption_percent": 0.4}, "structure": {"cell": {"a": 5.716, "c": 10.312}, "sites": [["Mg", "2a", 0, 0, 0], ["In", "2b", 0, 0, 0.5], ["Al", "2c", 0, 0.5, 0.25], ["S", "8g", 0.2371, 0.2599, 0.1368]], "relaxed_in": "r²SCAN", "starting_structure": "a calculated one, made by putting other elements into a structure from the Materials Project or the Crystallography Open Database and relaxing it with the learned potential PET-OMat"}, "ground_state": {"method": "r²SCAN", "program": "dft", "energy_above_hull_meV_per_atom": 15, "magnetic_order": "none"}, "notes_on_the_results": {"notes": ["Every transition is moved up by 0.54 eV, which makes the least direct gap 3.71 eV, as in HSE06. The band gap in HSE06 is 3.57 eV, and without phonons nothing is absorbed between the two.", "The transition across r²SCAN's least direct gap, at Γ, is allowed: its Kane energy 2|p|²/m is 6.80 eV, as a mean over polarisations (6.3 across c and 7.8 along c). That is summed over the 3 transitions within about 0.03 eV of the lowest.", "The polarisations' onsets lie close together: their spread, from where one reaches 1 per μm to where all do, is 0.03 eV.", "Up to 11 eV, the mean ε₂, smoothed, has peaks of 2.9 at 4.6 eV, 9.0 at 7.1 eV and 7.4 at 8.6 eV."]}, "run_times": {"this_property": ["HSE06 single point with band energies (7 atoms, 4×4×4 k-mesh, bands at 1 k-point): 12 s on 16 vCPUs (AMD EPYC).", "r²SCAN single point with independent-particle optics, 2 runs (7 atoms, 5×5×5 k-mesh): 7 s (1 k-point for the optics, 15 empty bands) and 48 s (32 empty bands) on 4 vCPUs (AMD EPYC).", "Together these used 6.9 vCPU-minutes."]}}